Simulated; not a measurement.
{"material": "amorphous Al₂O₃", "defect": "Mo in place of Al", "method": "These results are calculated by density functional theory, in the hybrid HSE06 unless a key names another functional. The film is modelled by 6 periodic cells, with no surface, which were chosen from 8 for a low energy and a wide gap. First the learned potential PET-MAD-S 1.6 quenched them from the melt at about 60 K/ps, with springs to keep hot anions from pairing. r²SCAN then aged each by keeping whichever of over 100 local disturbances lowered it, and r²SCAN+rVV10 relaxed it to zero stress. Plain r²SCAN then relaxed its atoms once more. Each site is a random Al atom of a cell. The film only relaxes about the defect, and isn't melted or annealed with it, so an impurity that was there during growth may be bonded otherwise. Our plane-wave PAW DFT code relaxed each charge at fixed volume and spin, first in r²SCAN (500 eV) from distorted starts and from the neighbouring charges' structures, and then in HSE06 (450 eV) from the best of those, at the k-point (¼, ¼, ¼), with Γ too for the band edges. Spin–orbit coupling and zero-point motion are left out. Charged cells have Kumagai and Oba's correction, and vertical levels that of Gake et al., both in our own code, with the film's dielectric constants from perturbation theory in r²SCAN, at Γ in one to three of its cells.", "known_error": "In our tests, mostly on vacancies, H and main-group guests in oxides and nitrides, a site's thermodynamic level in HSE06 moved by 0.05 eV in VASP at the same structures (root mean square), by 0.2 in a cell four times as large, and by 0.2 with 60% more starts, which moved a mean of six sites by 0.1. Most hardly moved, and a few by 1 eV or more. Those starts moved HSE06's vertical levels by 0.4 eV, and formation energies in both HSE06 and r²SCAN by 0.2, apart from two sites in Si₃N₄. Where we compared them, HSE06's gaps of such cells lay from about 1.5 eV under measured ones (SiO₂ and AlN) to about 1 over (Nb₂O₅), so whether a level near an edge is in a real film's gap isn't settled.", "check_against_measurements": "In HSE06, eleven vertical levels in amorphous oxides were 0.9 eV from measured absorption, photoemission and detrapping energies (root mean square), which misses our bar of 0.6, though an absorption also has the attraction that these leave out. The error in a change was 1.2 eV, against 2.1 for predicting none. HSE06's thermodynamic levels in two silicate glasses failed against redox potentials in melts: under 80% of pairs were in order, and changes were worse than predicting none. A melt compensates each charge and these cells don't, and the errors follow the defect's charge, by about 1 eV for each unit.", "definitions": "A level is the Fermi level at which two relaxed charges are equal in energy, whatever barrier lies between them. A vertical level keeps the atoms of its first charge, and has no attraction between electron and hole. Each method's edges are its own highest filled and lowest empty levels of the same cell with nothing added. They can be tail states, and they and the film's own traps can lie on the miscoordinated atoms that a fast quench leaves. U is the level at which a charge gains an electron less that at which it loses one. It is given only at sites where every carrier is on or beside the defect, and the spin on the Mo changes in both steps with no bond between anions made or broken, so its mean needn't be the difference of the mean levels. A carrier counts as spread if under about half of it lies in a sphere of 15 atoms' volume. So small a cell can't hold a shallow, hydrogen-like state. A state with no unpaired electron is spin-restricted. Each method has its own state of each charge, which is the lowest that it found, except that one with a spread carrier has to be 0.7 eV lower to count, and one with a carrier trapped elsewhere 0.5 eV. Charges that weren't tried can be lower, as the film itself can trap further carriers. A bond is any contact within 0.45 Å of the covalent radii's sum that no third atom bridges at over 80°. Formation energies have the Fermi level at the method's own valence edge, and exchange atoms with bcc Mo and fcc Al. They leave out what the glass itself gained, where undoing the defect shows a gain. If the Mo held all the change, its formal valence would be the charge plus 3. An atom's spin or share is that in its Voronoi cell.", "charges_tried": ["+3", "+2", "+1", "0", "−1"], "site": "2 of 6", "place_angstrom": [4.31, 8.61, 8.99], "bonds_of_the_Al_that_was_there_in_r2scan": "O at 1.81, O at 1.83, O at 1.88, O at 1.92, O at 2.06 Å", "the_host_cells_atoms_by_number_of_bonds_in_r2scan": {"Al": {"4": 15, "5": 23, "6": 6}, "O": {"3": 53, "4": 13}}, "structure_before_relaxing_made_from_the_r2scan_host": {"lattice_angstrom": [[10.613, 0.201, -0.081], [0.205, 10.437, 0.081], [-0.082, 0.079, 10.507]], "positions_angstrom": {"Al1": [0.09, 1.56, 0.84], "Al2": [10.36, 4.73, 2.03], "Al3": [6.08, 9.12, 5.41], "Al4": [9.08, 7.19, 0.72], "Al5": [10.92, 10.19, 6.19], "Al6": [1.1, 4.56, 4.69], "Al7": [6.62, 8.23, 0.24], "Al8": [9.06, 8.56, 5.36], "Al9": [1.17, 6.33, 0.69], "Al10": [4.14, 3.89, 6.07], "Al11": [7.08, 5.2, 1.77], "Al12": [8.58, 2.74, 2.85], "Al13": [2.58, 0.48, 10.49], "Al14": [9.51, 4.34, 10.03], "Al15": [2.22, 7.5, 3.26], "Al16": [2.23, 0.08, 2.8], "Al17": [2.49, 2.92, 2.47], "Al18": [5.13, 1.25, 6.06], "Al19": [7.21, 7.86, 8.08], "Al20": [0.53, 5.56, 7.91], "Al21": [8.42, 10.6, 7.16], "Al22": [1.73, 3.21, 9.79], "Al23": [7.7, 0.56, 4.2], "Al24": [4.94, 3.39, 0.65], "Al25": [4.23, 6.46, 1.15], "Al26": [4.42, 6.78, 4.52], "Al27": [8.57, 10.39, 1.24], "Al28": [3.4, 0.84, 7.99], "Al29": [3.11, 9.39, 5.75], "Al30": [7.22, 7.48, 3.51], "Al31": [3.38, 5.25, 9.05], "Al32": [5.32, 0.55, 1.58], "Al33": [9.28, 2.84, 5.79], "Al34": [1.35, 7.0, 5.89], "Al35": [0.6, 8.96, 0.97], "Al36": [8.89, 1.88, 8.99], "Al37": [0.77, 8.59, 8.83], "Al38": [8.07, 4.79, 7.88], "Al39": [5.87, 0.5, 9.29], "Al40": [1.98, 2.05, 5.36], "Al41": [5.67, 2.74, 3.42], "Al42": [5.21, 6.2, 7.2], "Al43": [8.29, 5.3, 4.63], "O44": [8.32, 8.74, 7.01], "O45": [2.55, 9.13, 3.89], "O46": [5.61, 7.96, 4.1], "O47": [4.9, 7.86, 0.37], "O48": [7.68, 9.16, 4.2], "O49": [2.32, 1.61, 3.64], "O50": [1.3, 4.11, 2.92], "O51": [4.42, 4.56, 7.69], "O52": [2.65, 3.84, 5.13], "O53": [8.09, 3.51, 9.12], "O54": [4.93, 5.49, 5.53], "O55": [3.56, 0.18, 1.6], "O56": [6.92, 5.65, 3.52], "O57": [7.93, 7.68, 9.81], "O58": [6.89, 6.04, 7.9], "O59": [4.64, 10.19, 5.4], "O60": [0.76, 0.08, 1.77], "O61": [8.58, 7.0, 4.72], "O62": [9.1, 1.82, 7.19], "O63": [3.36, 1.94, 6.51], "O64": [9.35, 4.43, 3.54], "O65": [6.83, 9.94, 0.89], "O66": [7.57, 0.63, 8.7], "O67": [8.4, 4.39, 6.17], "O68": [5.33, 2.82, 5.15], "O69": [6.1, 9.01, 8.99], "O70": [10.71, 7.76, 10.08], "O71": [4.14, 6.87, 8.51], "O72": [3.13, 7.54, 5.64], "O73": [3.75, 6.57, 2.88], "O74": [10.49, 2.8, 9.6], "O75": [10.85, 8.54, 5.49], "O76": [1.85, 2.16, 0.93], "O77": [9.48, 8.92, 1.32], "O78": [8.15, 2.31, 4.53], "O79": [1.4, 6.33, 4.22], "O80": [1.78, 4.55, 8.55], "O81": [2.77, 6.14, 10.64], "O82": [0.5, 5.4, 6.19], "O83": [0.35, 2.83, 5.37], "O84": [1.73, 7.82, 1.67], "O85": [5.88, 7.9, 6.69], "O86": [1.59, 0.27, 5.76], "O87": [7.36, 7.29, 1.71], "O88": [10.36, 6.49, 1.81], "O89": [0.6, 4.6, 0.35], "O90": [8.48, 0.91, 2.59], "O91": [5.16, 1.19, 7.84], "O92": [9.6, 5.42, 8.55], "O93": [9.32, 0.88, 0.03], "O94": [9.36, 10.47, 5.44], "O95": [4.26, 3.12, 2.33], "O96": [1.21, 7.22, 7.77], "O97": [6.96, 3.41, 2.33], "O98": [9.81, 3.02, 1.61], "O99": [6.74, 0.37, 5.86], "O100": [2.28, 1.61, 9.1], "O101": [5.49, 5.13, 0.93], "O102": [5.94, 1.0, 3.18], "O103": [5.6, 1.76, 0.26], "O104": [8.56, 5.19, 0.74], "O105": [3.3, 9.5, 7.62], "O106": [3.5, 3.78, 10.14], "O107": [4.25, 10.33, 9.73], "O108": [1.6, 9.6, 10.1], "O109": [10.49, 9.99, 7.86], "Mo110": [4.31, 8.61, 8.99]}}, "gap_in_hse06_ev": 5.55, "gap_in_r2scan_ev": 4.45, "levels": [{"charges": "+3/+2", "above_valence_edge_in_hse06_ev": 0.83, "below_conduction_edge_in_hse06_ev": 4.72, "above_valence_edge_in_r2scan_ev": 0.21}, {"charges": "+2/+1", "above_valence_edge_in_hse06_ev": 2.22, "below_conduction_edge_in_hse06_ev": 3.34, "above_valence_edge_in_r2scan_ev": 1.43}, {"charges": "+1/0", "above_valence_edge_in_hse06_ev": 3.27, "below_conduction_edge_in_hse06_ev": 2.28, "above_valence_edge_in_r2scan_ev": 2.52}, {"charges": "0/−1", "above_valence_edge_in_hse06_ev": 4.63, "below_conduction_edge_in_hse06_ev": 0.93, "above_valence_edge_in_r2scan_ev": 3.79}], "vertical_levels": [{"from_charge": "+3", "to_charge": "+2", "above_valence_edge_in_hse06_ev": 2.3, "below_conduction_edge_in_hse06_ev": 3.25}, {"from_charge": "+2", "to_charge": "+3", "above_valence_edge_in_hse06_ev": -0.37, "below_conduction_edge_in_hse06_ev": 5.92, "notes_on_hse06": ["Here it lies within the valence band."]}, {"from_charge": "+2", "to_charge": "+1", "above_valence_edge_in_hse06_ev": 3.99, "below_conduction_edge_in_hse06_ev": 1.57}, {"from_charge": "+1", "to_charge": "+2", "above_valence_edge_in_hse06_ev": 0.68, "below_conduction_edge_in_hse06_ev": 4.88}, {"from_charge": "+1", "to_charge": "0", "above_valence_edge_in_hse06_ev": 4.77, "below_conduction_edge_in_hse06_ev": 0.78}, {"from_charge": "0", "to_charge": "+1", "above_valence_edge_in_hse06_ev": 1.83, "below_conduction_edge_in_hse06_ev": 3.72}, {"from_charge": "0", "to_charge": "−1", "above_valence_edge_in_hse06_ev": 6.23, "below_conduction_edge_in_hse06_ev": -0.68, "notes_on_hse06": ["Here it lies within the conduction band."]}, {"from_charge": "−1", "to_charge": "0", "above_valence_edge_in_hse06_ev": 2.94, "below_conduction_edge_in_hse06_ev": 2.61}], "u_by_charge_in_hse06_ev": {"+2": 1.39, "+1": 1.06, "0": 1.35}, "gained_by_the_glass_itself_in_hse06_ev": 0.23, "gained_by_the_glass_itself_in_r2scan_ev": 0.23, "states_in_hse06": [{"charge": "+3", "unpaired_electrons": 0, "lowest_of_the_charges_tried_at_fermi_levels": "below 0.83 eV", "formation_energy_in_r2scan_ev": 0.08, "correction_included_in_hse06_ev": 2.75, "bonds_of_the_added_Mo": "O at 1.68, O at 1.92, O at 1.92, O at 1.94, O at 1.98, O at 2.08 Å", "unpaired_electrons_tried_in_either_method": [0, 2], "starts": {"HSE06": 1, "r²SCAN": 15}, "largest_force_ev_per_angstrom": 0.026, "relaxed_positions_of_atoms_that_moved_over_0.15_angstrom": {"Al3": [6.15, 9.16, 5.86], "Al8": [9.09, 8.6, 5.21], "Al10": [4.09, 3.89, 5.85], "Al13": [2.66, 0.4, 10.2], "Al16": [2.23, 0.17, 2.61], "Al17": [2.46, 3.0, 2.6], "Al18": [5.08, 1.34, 6.22], "Al19": [7.32, 7.76, 8.16], "Al22": [1.48, 3.21, 9.94], "Al24": [5.18, 3.39, 0.78], "Al26": [4.45, 6.9, 4.62], "Al28": [3.81, 2.64, 8.33], "Al29": [3.06, 9.49, 5.47], "Al31": [3.34, 5.17, 9.3], "Al39": [5.94, 0.67, 9.31], "Al42": [5.21, 5.94, 7.3], "O44": [7.94, 8.72, 6.77], "O45": [2.63, 9.25, 3.74], "O46": [5.79, 8.0, 4.56], "O47": [4.95, 7.8, 0.22], "O48": [7.87, 9.19, 3.99], "O51": [4.34, 4.31, 7.61], "O52": [2.71, 3.81, 4.8], "O55": [3.53, 0.21, 1.39], "O59": [4.62, 10.16, 5.83], "O63": [3.36, 2.22, 6.55], "O64": [9.2, 4.42, 3.46], "O69": [6.28, 9.12, 8.96], "O71": [4.17, 6.57, 8.65], "O72": [3.1, 7.69, 5.61], "O73": [3.9, 6.8, 2.93], "O76": [1.74, 2.3, 1.05], "O80": [1.83, 4.48, 8.68], "O81": [2.79, 5.95, 10.84], "O82": [0.68, 5.35, 6.2], "O85": [5.49, 7.91, 7.18], "O91": [5.23, 1.62, 7.99], "O98": [9.66, 3.08, 1.48], "O100": [2.45, 1.82, 9.17], "O105": [3.13, 8.98, 7.9], "O106": [3.96, 3.66, 9.95], "O107": [4.41, 10.2, 9.64], "O109": [10.29, 9.82, 7.81], "Mo110": [4.47, 8.49, 8.78]}}, {"charge": "+2", "unpaired_electrons": 1, "carriers": "on or beside the defect", "lowest_of_the_charges_tried_at_fermi_levels": "above 0.83 eV and below 2.22 eV", "formation_energy_in_r2scan_ev": 0.28, "correction_included_in_hse06_ev": 1.32, "bonds_of_the_added_Mo": "O at 1.73, O at 1.96, O at 2.02, O at 2.02, O at 2.02, O at 2.08 Å", "atoms_with_most_spin": [{"atom": "Mo110", "spin": 0.81}], "unpaired_electrons_tried_in_either_method": [1], "starts": {"HSE06": 1, "r²SCAN": 9}, "largest_force_ev_per_angstrom": 0.026, "relaxed_positions_of_atoms_that_moved_over_0.15_angstrom": {"Al3": [6.1, 9.13, 5.96], "Al10": [4.1, 3.9, 5.83], "Al13": [2.69, 0.51, 10.19], "Al16": [2.22, 0.17, 2.6], "Al18": [5.07, 1.34, 6.22], "Al19": [7.31, 7.77, 8.24], "Al22": [1.43, 3.22, 9.91], "Al24": [5.21, 3.39, 0.77], "Al26": [4.44, 6.93, 4.65], "Al28": [3.84, 2.66, 8.31], "Al29": [3.05, 9.5, 5.45], "Al31": [3.34, 5.16, 9.33], "Al37": [0.94, 8.62, 8.78], "Al39": [5.88, 0.65, 9.28], "Al42": [5.21, 5.94, 7.31], "O44": [7.92, 8.72, 6.82], "O45": [2.67, 9.25, 3.73], "O46": [5.8, 8.02, 4.6], "O48": [7.91, 9.18, 3.97], "O51": [4.35, 4.29, 7.58], "O52": [2.68, 3.82, 4.84], "O55": [3.54, 0.25, 1.4], "O59": [4.58, 10.15, 5.91], "O63": [3.37, 2.2, 6.53], "O65": [6.84, 9.86, 1.05], "O69": [6.29, 9.04, 9.12], "O70": [10.92, 7.8, 10.05], "O71": [4.22, 6.5, 8.67], "O72": [3.08, 7.71, 5.62], "O73": [3.91, 6.8, 2.96], "O76": [1.74, 2.27, 1.01], "O81": [2.8, 5.92, 10.89], "O85": [5.43, 7.92, 7.22], "O91": [5.29, 1.69, 7.96], "O100": [2.44, 1.91, 9.13], "O105": [2.83, 8.9, 8.21], "O106": [4.03, 3.67, 9.93], "O107": [4.41, 10.33, 9.59], "O108": [1.49, 9.87, 10.1], "O109": [10.38, 9.84, 7.82], "Mo110": [4.38, 8.44, 8.86]}}, {"charge": "+1", "unpaired_electrons": 2, "carriers": "on or beside the defect", "lowest_of_the_charges_tried_at_fermi_levels": "above 2.22 eV and below 3.27 eV", "formation_energy_in_r2scan_ev": 1.72, "correction_included_in_hse06_ev": 0.44, "bonds_of_the_added_Mo": "O at 1.96, O at 2.00, O at 2.00, O at 2.02, O at 2.12, O at 2.17 Å", "atoms_with_most_spin": [{"atom": "Mo110", "spin": 1.58}], "other_minima": [{"uncorrected_energy_over_this_in_hse06_ev": 0.11, "unpaired_electrons": 2}], "unpaired_electrons_tried_in_either_method": [0, 2], "starts": {"HSE06": 2, "r²SCAN": 12}, "largest_force_ev_per_angstrom": 0.014, "relaxed_positions_of_atoms_that_moved_over_0.15_angstrom": {"Al3": [6.08, 9.13, 5.91], "Al10": [4.11, 3.91, 5.82], "Al13": [2.7, 0.58, 10.25], "Al18": [5.06, 1.33, 6.19], "Al22": [1.42, 3.23, 9.88], "Al24": [5.21, 3.38, 0.75], "Al26": [4.48, 6.9, 4.63], "Al28": [3.83, 2.67, 8.28], "Al31": [3.34, 5.18, 9.29], "Al37": [1.07, 8.66, 8.68], "Al42": [5.16, 6.0, 7.29], "O44": [7.93, 8.72, 6.82], "O46": [5.82, 8.03, 4.54], "O48": [7.95, 9.17, 3.94], "O51": [4.31, 4.32, 7.56], "O52": [2.68, 3.84, 4.84], "O55": [3.55, 0.23, 1.46], "O59": [4.58, 10.15, 5.88], "O63": [3.38, 2.2, 6.51], "O65": [6.86, 9.85, 1.05], "O69": [6.24, 9.09, 9.1], "O70": [11.04, 7.82, 10.0], "O71": [4.13, 6.56, 8.62], "O73": [3.9, 6.76, 2.97], "O81": [2.81, 5.89, 10.88], "O85": [5.46, 7.92, 7.15], "O91": [5.29, 1.69, 7.94], "O100": [2.43, 1.93, 9.1], "O103": [5.74, 1.7, 0.3], "O105": [2.78, 9.06, 7.74], "O106": [4.05, 3.68, 9.9], "O107": [4.38, 10.39, 9.6], "O108": [1.61, 9.82, 10.06], "O109": [10.4, 9.85, 7.82], "Mo110": [4.32, 8.54, 8.84]}}, {"charge": "0", "unpaired_electrons": 3, "carriers": "on or beside the defect", "lowest_of_the_charges_tried_at_fermi_levels": "above 3.27 eV and below 4.63 eV", "formation_energy_in_r2scan_ev": 4.24, "bonds_of_the_added_Mo": "O at 2.04, O at 2.04, O at 2.05, O at 2.07, O at 2.18 Å", "atoms_with_most_spin": [{"atom": "Mo110", "spin": 2.46}], "other_minima": [{"uncorrected_energy_over_this_in_hse06_ev": 0.16, "unpaired_electrons": 3}], "unpaired_electrons_tried_in_either_method": [1, 3], "starts": {"HSE06": 2, "r²SCAN": 15}, "largest_force_ev_per_angstrom": 0.04, "relaxed_positions_of_atoms_that_moved_over_0.15_angstrom": {"Al10": [4.12, 3.9, 5.82], "Al13": [2.68, 0.67, 10.3], "Al22": [1.44, 3.27, 9.83], "Al24": [5.18, 3.39, 0.71], "Al28": [3.84, 2.65, 8.26], "Al29": [3.0, 9.36, 5.86], "Al35": [0.69, 8.99, 0.84], "Al37": [1.07, 8.73, 8.63], "O51": [4.27, 4.31, 7.55], "O52": [2.65, 3.85, 4.9], "O59": [4.57, 10.14, 5.75], "O63": [3.4, 2.17, 6.49], "O65": [6.87, 9.85, 1.04], "O70": [11.03, 7.89, 9.96], "O71": [4.14, 6.63, 8.45], "O81": [2.83, 5.93, 10.74], "O91": [5.31, 1.68, 7.93], "O96": [1.09, 7.15, 7.67], "O100": [2.41, 1.95, 9.06], "O103": [5.79, 1.74, 0.33], "O105": [2.69, 9.13, 7.71], "O106": [4.03, 3.7, 9.87], "O107": [4.4, 10.52, 9.74], "O108": [1.59, 9.91, 10.07], "Mo110": [4.16, 8.61, 9.03]}}, {"charge": "−1", "unpaired_electrons": 4, "carriers": "on or beside the defect", "lowest_of_the_charges_tried_at_fermi_levels": "above 4.63 eV", "formation_energy_in_r2scan_ev": 8.03, "correction_included_in_hse06_ev": 0.05, "bonds_of_the_added_Mo": "O at 2.08, O at 2.10, O at 2.16, O at 2.25, O at 2.36 Å", "atoms_with_most_spin": [{"atom": "Mo110", "spin": 3.2}, {"atom": "O105", "spin": 0.11, "from_the_added_atom_angstrom": 2.2, "bonds": "Al at 1.82, Al at 1.86, Mo at 2.16 Å"}, {"atom": "O71", "spin": 0.11, "from_the_added_atom_angstrom": 2.1, "bonds": "Al at 1.73, Al at 1.74, Mo at 2.08 Å"}], "other_minima": [{"uncorrected_energy_over_this_in_hse06_ev": 0.19, "unpaired_electrons": 4}], "unpaired_electrons_tried_in_either_method": [0, 2, 4], "starts": {"HSE06": 2, "r²SCAN": 15}, "largest_force_ev_per_angstrom": 0.015, "relaxed_positions_of_atoms_that_moved_over_0.15_angstrom": {"Al10": [4.12, 3.89, 5.82], "Al13": [2.66, 0.67, 10.29], "Al21": [8.59, 10.53, 7.25], "Al22": [1.43, 3.26, 9.82], "Al24": [5.18, 3.35, 0.68], "Al28": [3.83, 2.59, 8.24], "Al29": [2.97, 9.39, 5.81], "Al37": [1.1, 8.73, 8.64], "O47": [4.98, 7.75, 0.47], "O51": [4.26, 4.25, 7.55], "O52": [2.65, 3.88, 4.89], "O59": [4.55, 10.14, 5.69], "O63": [3.38, 2.14, 6.45], "O65": [6.86, 9.82, 1.07], "O69": [6.24, 9.07, 9.07], "O70": [11.01, 7.9, 9.97], "O71": [4.1, 6.58, 8.42], "O81": [2.83, 5.88, 10.74], "O86": [1.54, 0.36, 5.64], "O91": [5.27, 1.61, 7.9], "O96": [1.09, 7.14, 7.67], "O100": [2.38, 1.94, 9.02], "O103": [5.79, 1.72, 0.32], "O105": [2.54, 9.22, 7.57], "O106": [4.0, 3.65, 9.86], "O107": [4.37, 10.49, 9.76], "O108": [1.48, 10.01, 10.09], "Mo110": [3.94, 8.56, 9.08]}}]}